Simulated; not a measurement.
{"formula": "ZrSe2", "space_group": "P-3m1", "property": "phonon-limited carrier mobility", "of": {"carriers": "holes"}, "method": {"name": "Iterated Boltzmann equation with all phonons and electron–phonon matrix elements in PBEsol at the structure given, dipoles and quadrupoles included, on bands that our own script fitted to HSE06's, with spin–orbit coupling in the bands but not in the permittivities", "program": "ABINIT 10.8.3, and our DFT code for HSE06's bands", "known_error": "It leaves out defects, dopants and two-phonon scattering, and in our tests on ten mobilities it gave 0.7 to 3.2 times the measured value, and typically 1.7 times. None of those ten was across layers, where GaSe's electrons got 5 to 6.5 times their measured mobility."}, "notes": ["The conductivity mass is the harmonic mean over three axes.", "Values without an axis are means over directions.", "The phonon that bends the layers is hard to interpolate, and our own script may have corrected it, which moved that phonon by 15 to 27% in two tests.", "The acoustic phonons' share is that of the resistivity's mean over directions, on the coarser mesh of wavevectors."], "caution": "Some of these results are doubtful; see the notes after them.", "values": {"drift_mobility_300K_cm2_per_V_s": 79, "drift_mobility_by_axis_300K_cm2_per_V_s": {"a": 71, "c": 95}, "weighted_mobility_300K_cm2_per_V_s": 38, "diffusion_coefficient_300K_cm2_per_s": 2.0, "momentum_relaxation_time_300K_fs": 21, "acoustic_branches_share_of_resistance_to_nearest_5_percent": 5, "conductivity_mass_300K_in_electron_masses": 0.46, "conductivity_mass_by_axis_300K_in_electron_masses": {"a": 0.59, "c": 0.32}, "density_of_states_mass_of_all_valleys_300K_in_electron_masses": 0.62, "effective_density_of_states_300K_1e19_per_cm3": 1.2, "modelled_seebeck_coefficient_at_1e18_per_cm3_300K_microvolt_per_K": 430, "modelled_highest_power_factor_300K_microwatt_per_cm_K2": 9.3, "electronic_permittivity": 11.9, "static_permittivity": 64.5, "highest_phonon_energy_meV": 31}, "structure": {"cell": {"a": 3.788, "c": 6.183}, "sites": [["Zr", "1a", 0, 0, 0], ["Se", "2d", "1/3", "2/3", 0.2537]], "relaxed_in": "r²SCAN+rVV10", "starting_structure": "a calculated one from the Materials Project"}, "ground_state": {"method": "r²SCAN+rVV10", "program": "our DFT code", "energy_above_hull_meV_per_atom": 0, "magnetic_order": "none"}, "notes_on_the_results": {"notes": ["The holes lie in one valley at Γ. The band nearest the gap holds 91% of the holes, and the next bands hold the rest.", "The permittivities are PBEsol's, with its gap widened by 0.71 eV, as much as HSE06 widens it between PBEsol's edges. 1/ε∞ − 1/ε₀, together with the polar phonons' energy, sets how strongly those of long wavelength scatter. At shorter wavelengths the scattering keeps more of PBEsol's own screening.", "The Seebeck coefficient and the power factor are from a model with these carriers alone, in which the conductivity is a power of the energy, fitted to the Boltzmann equation's solution. The power factor is the highest within the doping that the model covers, at about 3 × 10¹⁹ per cm³. The power factor is still rising there, but the model covers no higher doping. The model leaves out scattering by dopants, screening by their carriers, and phonon drag. In our tests on 19 samples of seven crystals, within the doping that it covers, it gave 0.3 to 1.4 times the measured Seebeck coefficients, and typically 0.8 times. It gave 1.2 to 6 times four measured power factors.", "With PBEsol's own bands (conductivity mass 0.43 mₑ) and electronic permittivity (15.2), the mobility would be about 1.3 times as high. With a third as many wavevectors for the carriers, the mobility is 3% higher. That is for the mean. The coarser mesh gives 66 in the basal plane and 110 along c.", "So large a static permittivity rests on soft harmonic phonons, in a functional that didn't relax the structure, and may be far off. Seven such crystals got 0.5 to 4.7 times their measured values, and typically 1.2 times.", "The remaining notes are on the crystal's structure and ground state.", "At its size, the gap in r²SCAN+rVV10 is typically 20 to 40% too narrow, by our tests, and can be under half the real one."]}, "run_times": {"this_property": ["ABINIT, PBEsol search for band valleys with its ground state (3 atoms, bands with spin–orbit coupling): 1.9 min on 32 vCPUs (AMD EPYC).", "ABINIT, PBEsol DFPT electron–phonon coupling with its ground state and iterative Boltzmann mobilities (3 atoms, 48-point q-mesh, k-meshes up to 56×56×44 near the band edge, bands with spin–orbit coupling): 16 min on 60 vCPUs (AMD EPYC)."]}}